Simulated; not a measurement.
{"series": "Capture at the (+2/+1) level of defects on a site of B in cubic BN", "what_changes": "the atom that is put in", "about": "These values are gathered from the members' own records, and the series may have further members that aren't given here. A pair of members is compared in the methods that have both. The methods disagree on it if two put it in opposite orders, each by more than any stated margin, and it's otherwise too close to tell if one is within that margin. Signs are counted likewise. A percentage is null where the mean size is within the margin. Agreement between methods doesn't show that they're right.", "quantities": [{"quantity": "the level above the valence band, in eV", "methods_and_checks": ["DFT, in supercells of 120 to 224 sites, with the screened hybrid HSE06, r²SCAN with 1/ε∞ of exact exchange (DD-r²SCAN), the middle-range hybrid HISS and plain r²SCAN. Each has its own band edges and its own curves, along the line between the two charges' minima. A small v is a vacancy. HSE06's levels passed their lab check, missing 55 measured ones, mostly in Si, Ge and GaN, by 0.13 eV on average (10% of the gap), while HISS's and r²SCAN's failed it. HSE06's differences within a host missed by 0.14 eV, nearly their own mean size, its only three in oxides were about 0.4 eV too shallow, and no gate oxide or silicon nitride was checked."], "members": [{"member": "N_B", "note": "Its own record has further notes.", "HSE06": 1.46, "DD-r²SCAN": 1.73, "HISS": 1.83, "r²SCAN": 0.82}, {"member": "V_B", "HSE06": 0.24, "DD-r²SCAN": 0.52, "HISS": 0.27, "r²SCAN": 0.09}, {"member": "Mn_B", "HSE06": 0.32, "DD-r²SCAN": 0.78, "HISS": 0.4, "r²SCAN": 0.21}], "agreement": {"margin": 0.03, "all methods": {"on_each_member's_sign": {"agree": 3, "disagree": 0}, "on_each_pair's_order": {"agree": 3, "disagree": 0}}, "DD-r²SCAN against HSE06": {"on_each_member's_sign": {"agree": 3, "disagree": 0}, "on_each_pair's_order": {"agree": 3, "disagree": 0}, "mean_difference": 0.337, "mean_absolute_difference_as_percent_of_the_mean_size": 50.0, "mean_absolute_difference_in_changes_between_members_as_percent_of_their_mean_size": 15.6}, "HISS against HSE06": {"on_each_member's_sign": {"agree": 3, "disagree": 0}, "on_each_pair's_order": {"agree": 3, "disagree": 0}, "mean_difference": 0.16, "mean_absolute_difference_as_percent_of_the_mean_size": 23.8, "mean_absolute_difference_in_changes_between_members_as_percent_of_their_mean_size": 27.9}, "r²SCAN against HSE06": {"on_each_member's_sign": {"agree": 3, "disagree": 0}, "on_each_pair's_order": {"agree": 3, "disagree": 0}, "mean_difference": -0.3, "mean_absolute_difference_as_percent_of_the_mean_size": 44.6, "mean_absolute_difference_in_changes_between_members_as_percent_of_their_mean_size": 43.4}}}, {"quantity": "the mean of the two charges' relaxation energies, in eV", "methods_and_checks": ["DFT, in supercells of 120 to 224 sites, with the screened hybrid HSE06, r²SCAN with 1/ε∞ of exact exchange (DD-r²SCAN), the middle-range hybrid HISS and plain r²SCAN. Each has its own band edges and its own curves, along the line between the two charges' minima. A small v is a vacancy. These missed their lab check: 20 in HSE06, mostly in GaN, were too large by 0.17 eV on average (53% of their mean), as an offset and not a factor, though changes within a host were good to 28%."], "members": [{"member": "N_B", "note": "Its own record has further notes.", "HSE06": 2.18, "DD-r²SCAN": 2.28, "HISS": 2.6, "r²SCAN": 1.84}, {"member": "V_B", "HSE06": 0.54, "DD-r²SCAN": 0.57, "HISS": 0.59, "r²SCAN": 0.5}, {"member": "Mn_B", "HSE06": 0.35, "DD-r²SCAN": 0.36, "HISS": 0.38, "r²SCAN": 0.33}], "agreement": {"margin": 0.03, "all methods": {"on_each_member's_sign": {"agree": 3, "disagree": 0}, "on_each_pair's_order": {"agree": 3, "disagree": 0}}, "DD-r²SCAN against HSE06": {"on_each_member's_sign": {"agree": 3, "disagree": 0}, "on_each_pair's_order": {"agree": 3, "disagree": 0}, "mean_difference": 0.0467, "mean_absolute_difference_as_percent_of_the_mean_size": 4.6, "mean_absolute_difference_in_changes_between_members_as_percent_of_their_mean_size": 4.9}, "HISS against HSE06": {"on_each_member's_sign": {"agree": 3, "disagree": 0}, "on_each_pair's_order": {"agree": 3, "disagree": 0}, "mean_difference": 0.167, "mean_absolute_difference_as_percent_of_the_mean_size": 16.3, "mean_absolute_difference_in_changes_between_members_as_percent_of_their_mean_size": 21.3}, "r²SCAN against HSE06": {"on_each_member's_sign": {"agree": 3, "disagree": 0}, "on_each_pair's_order": {"agree": 3, "disagree": 0}, "mean_difference": -0.133, "mean_absolute_difference_as_percent_of_the_mean_size": 13.0, "mean_absolute_difference_in_changes_between_members_as_percent_of_their_mean_size": 17.5}}}, {"quantity": "the classical barrier to capturing a hole, in eV, where the level is in the gap and the curves give one under 2.5", "methods_and_checks": ["DFT, in supercells of 120 to 224 sites, with the screened hybrid HSE06, r²SCAN with 1/ε∞ of exact exchange (DD-r²SCAN), the middle-range hybrid HISS and plain r²SCAN. Each has its own band edges and its own curves, along the line between the two charges' minima. A small v is a vacancy. These missed their lab check: half of 16 in HSE06 were 0.12 to 2.3 eV where the measured activation energy is under 0.09, so a high one doesn't show that the real capture is slow."], "members": [{"member": "N_B", "note": "Its own record has further notes.", "HSE06": 0.0, "DD-r²SCAN": 0.02, "HISS": 0.0, "r²SCAN": 0.06}, {"member": "V_B", "HSE06": 0.04, "DD-r²SCAN": 0.0, "HISS": 0.04, "r²SCAN": 0.08}, {"member": "Mn_B", "HSE06": 0.0, "HISS": 0.0, "r²SCAN": 0.01}]}]}